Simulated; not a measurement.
{"formula": "YPt2Si2", "space_group": "P4/nmm", "property": "surface energy and work function", "of": {"face": "(1 1 2)", "termination": "PtSi, with Y2Pt2Si2 at 0.61 Å beneath it as cut"}, "method": {"name": "r²SCAN on a slab", "program": "dft", "known_error": "In our r²SCAN tests, work functions were 0.2 eV too low on average and up to 0.7 (37 faces of 16 crystals), and five elements' mean surface energies within 21% of measurement; compounds' are untested."}, "notes": ["The surface stress is rough: in our test on one face of a metal, it went from 0.8 to 1.9 N/m with the mesh and the thickness.", "The cut breaks 11.8 Pt–Si (2.42 to 2.47 Å), 11.8 Y–Pt (3.19 to 3.25 Å), 11.8 Y–Si (3.17 to 3.21 Å) and 3.0 Pt–Pt (2.95 Å) bonds per nm², for the two new faces together.", "The slab is bare and stoichiometric. A learned potential (PET-OMat) chose its cut and starting positions, from which r²SCAN relaxed it. A reconstruction may have been missed, and no other thickness was tried.", "The values leave out spin–orbit coupling."], "values": {"surface_energy_J_per_m2": 1.3, "work_function_eV": 4.24, "tensile_surface_stress_averaged_over_directions_N_per_m": 2.1, "outer_atoms_move_out_from_slab_middle_A": {"Si": -0.14, "Pt": -0.29}}, "structure": {"origin_choice": 2, "cell": {"a": 4.171, "c": 9.859}, "sites": [["Y", "2c", 0.25, 0.25, 0.2529], ["Pt", "2a", 0.75, 0.25, 0], ["Pt", "2c", 0.25, 0.25, 0.6243], ["Si", "2b", 0.75, 0.25, 0.5], ["Si", "2c", 0.25, 0.25, 0.8663]], "relaxed_in": "r²SCAN", "starting_structure": "a calculated one from the Materials Project", "slab": {"atoms": 50, "thickness_A": 12.7, "surface_cell": {"a": 5.9, "b": 11.49, "gamma": 90.0}}}, "ground_state": {"method": "r²SCAN", "program": "dft", "energy_above_hull_meV_per_atom": 0, "magnetic_order": "none"}, "run_times": {"this_property": ["The learned potential PET-OMat, first guess at the structure, which DFT may not use (10 atoms): 10 s on 4 vCPUs (Intel Xeon).", "The learned potential PET-OMat, screening and relaxations of candidate slabs, 3 runs (at most 112 atoms): from 30 s (1 face) to 2.8 min (13 faces) on 16 vCPUs, summing to 3.9 min.", "r²SCAN relaxation in a fixed cell, 4 runs (cell with vacuum): from 19 s (20 atoms, 81 k-points, 5 steps) to 68 s (50 atoms, 28 k-points, 7 steps) on 16 vCPUs (AMD EPYC), summing to 2.4 min.", "r²SCAN single point, 7 runs: from 10 s (10 atoms, 1,183 k-points) to 55 s (50 atoms, 50 k-points, cell with vacuum) on 16 vCPUs (AMD EPYC), summing to 2.9 min.", "Together these used 2.5 vCPU-hours.", "These runs were for 4 cuts of its faces together."]}}